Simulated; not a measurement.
{"formula": "Cu3GeS4", "space_group": "I-42m", "property": "plasma frequency and Fermi velocity", "method": {"name": "r²SCAN", "program": "The DFT code and BoltzTraP2 26.3.1", "known_error": "In our tests on 28 metals, its plasma frequencies missed the measured ones by 13% in the median and were mostly too high, most of all in the magnets Fe and FeSn, at 1.7 and 2.6 times the measured."}, "notes": ["BoltzTraP2 interpolated the bands from 153 irreducible k-points. The sums over the Fermi surface are at 300 K, without spin–orbit coupling. The plasma frequency is Drude's, unscreened. All electrons are taken to have one mean free path λ, which isn't calculated. Correlations that make electrons heavier are left out."], "values": {"plasma_frequency_eV": 2.9, "rms_fermi_velocity_1e5_m_per_s": 3.07, "resistivity_times_mean_free_path_1e-16_ohm_m2": 20.1, "lowest_plasma_frequency_eV": 2.86, "highest_plasma_frequency_eV": 2.92, "resistivity_times_mean_free_path_along_best_axis_1e-16_ohm_m2": 19.4, "resistivity_times_mean_free_path_along_worst_axis_1e-16_ohm_m2": 21.6}, "structure": {"cell": {"a": 5.23, "c": 10.506}, "sites": [["Cu", "2a", 0, 0, 0], ["Cu", "4d", 0, 0.5, 0.25], ["Ge", "2b", 0, 0, 0.5], ["S", "8i", 0.2482, 0.2482, 0.3747]], "relaxed_in": "r²SCAN", "starting_structure": "a calculated one from the Alexandria database"}, "ground_state": {"method": "r²SCAN", "program": "dft", "energy_above_hull_meV_per_atom": 0, "magnetic_order": "none"}, "notes_on_the_results": {"notes": ["The plasma frequency is 2.92 eV in the ab plane and 2.86 along c, with a root mean square of 2.90. On their own k-mesh, these sums have 0.61 states per eV and atom at the Fermi level.", "The resistivity times λ is 19.4 × 10⁻¹⁶ Ω m² in the ab plane and 21.6 along c, with a harmonic mean of 20.1."]}, "run_times": {"this_property": ["r²SCAN single point with band energies, 2 runs (8 atoms, 400 k-points): 21 s (bands at 66 k-points) and 28 s (bands at 153 k-points) on 4 vCPUs (AMD EPYC).", "r²SCAN single point with band energies (8 atoms, 400 k-points, bands at 320 k-points): 17 s on 16 vCPUs (AMD EPYC).", "BoltzTraP2, band interpolation and Boltzmann transport, 2 runs (8 atoms): 2 s (3 bands, 66 irreducible k-points) and 2 s (4 bands, 153 irreducible k-points) on 4 vCPUs (Intel Xeon).", "Together these used 8.1 vCPU-minutes."]}}